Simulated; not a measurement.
{"formula": "Li3SbSe3", "space_group": "R3c", "property": "Mössbauer parameters", "of": {"nucleus": "121Sb"}, "method": {"name": "r²SCAN", "program": "dft", "known_error": "In our tests its isomer shifts missed 16 measured ones by 0.5 mm/s on average, and its quadrupole couplings missed 83 measured ones of various elements, three of them Sb's, by 10% in the median."}, "notes": ["The parameters are for atoms at rest. Velocities are for the γ ray of 37.13 keV. The coupling is eQVzz, for the ground level's tabulated quadrupole moment Q of −543 mb (Stone, IAEA, INDC(NDS)-0833, 2021).", "The isomer shift is against InSb, from the density at the nucleus by a straight line that is fitted to the measured shifts of 16 sites. In our tests that line put InSb itself at +0.47 mm/s, and not at zero. How well it ranks similar crystals hasn't been tested.", "Spin–orbit coupling is left out, which can move the gradients at and beside Sb. In our tests it moved some heavy elements' by next to nothing, and Bi's in Bi₂Se₃ by over half.", "The remaining notes are on the crystal's structure and ground state.", "The gap in r²SCAN is typically 20 to 30% too narrow, by our tests."], "caution": "The crystal's structure or ground state is in some doubt; see the notes after the results.", "structure": {"cell": {"a": 11.251, "c": 8.812}, "sites": [["Li", "18b", 0.0215, 0.3987, 0], ["Sb", "6a", 0, 0, 0.4504], ["Se", "18b", 0.0955, 0.5486, 0.2481]], "relaxed_in": "r²SCAN", "starting_structure": "a calculated one, made by putting other elements into a structure from the Materials Project or the Crystallography Open Database and relaxing it with the learned potential PET-OMat"}, "values": {"sites": {"Sb": {"isomer_shift_mm_per_s": -3.89, "quadrupole_coupling_mm_per_s": 10.05, "Vzz_1e21_V_per_m2": -22.9, "asymmetry": 0, "Vzz_axis": "along c"}}}, "ground_state": {"method": "r²SCAN", "program": "dft", "energy_above_hull_meV_per_atom": 13, "magnetic_order": "none"}, "notes_on_the_results": {"notes": ["By Löwdin's projections, Sb's valence shell holds 1.79 s and 2.62 p electrons, of which the p orbital along the axis of Vzz holds 1.06 electrons, and the two across it 0.78 each on average. These counts move charge from anions to cations, so they compare only between sites with like neighbours, and to about 0.03 electron. In our tests such counts followed large changes of a gradient, but not always those of about 10%. In a few test crystals an s electron was worth about −19 mm/s of shift, and a p electron +1.", "The remaining notes are on the crystal's structure and ground state.", "Another structure of this formula, one built by analogy with a form of Li₃SbS₃, in space group Pna2_1, lies 11 meV per atom below the crystal."]}, "run_times": {"this_property": ["r²SCAN single point with electric field gradients (14 atoms, 175 k-points): 20 s on 4 vCPUs (Intel Xeon).", "r²SCAN single point (14 atoms, 175 k-points): 51 s on 4 vCPUs (Intel Xeon).", "Together these used 4.7 vCPU-minutes."]}}